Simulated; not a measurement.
{"formula": "InSnTe2", "space_group": "R-3m", "property": "optical response and colour of a metal", "method": {"name": "r²SCAN+rVV10", "program": "dft", "known_error": "In our tests on 21 metals, its reflectance near 633 nm missed the measured one by 4 percentage points in the median, but by 19 to 28 in copper, TiN and AuAl₂, and in an earlier test by 38 in VN."}, "notes": ["The spectrum is that of independent particles, without local fields or spin–orbit coupling. The free electrons' damping isn't calculated, but taken as 0.1 eV. The transitions between bands are smeared by 0.1 eV, and their lifetimes, which would smooth peaks and dips, are left out.", "A reflectance is a flat surface's at normal incidence, and the colour is that of its mirror reflection in daylight. They and ε are means over polarisations. The film is free-standing and has that mean ε, and the sunlight is AM1.5G. The sphere is far smaller than the wavelength, and a value for a range is a mean over photon energy. The dip is the lowest clear local minimum from 390 to 750 nm, and its place is only rough.", "The lowest plasmon is taken as the first energy at which ε₁ rises through zero with an ε₂ under 2, or under 5 if that zero is sharp. The strongest peak of energy loss can lie far higher. Over 8 eV ε₁ often grazes zero, so the plasmon can be many eV wide, and another zero could have counted. Its energy hasn't been tested against measurement."], "structure": {"cell": {"a": 4.411, "c": 21.816}, "sites": [["In", "3a", 0, 0, 0], ["Sn", "3b", 0, 0, 0.5], ["Te", "6c", 0, 0, 0.251]], "relaxed_in": "r²SCAN+rVV10", "starting_structure": "a calculated one from the Materials Project"}, "values": {"unscreened_plasma_energy_of_free_electrons_eV": 4.75, "least_unscreened_plasma_energy_over_polarisations_eV": 4.65, "polarisation_of_plasmon_and_onset": "none, as they are those of the mean ε", "lowest_plasmon_eV": 14.4, "interband_onset_eV": 0.43, "reflectance_percent": {"450 nm": 61, "550 nm": 68, "633 nm": 64, "650 nm": 62}, "permittivity_at_633_nm": {"ε1": 13, "ε2": 47}, "dip_in_reflectance": {"wavelength_nm": 420, "reflectance_percent": 57}, "interband_ε2": {"0.5 eV": 6.1, "0.75 eV": 46, "1 eV": 11, "1.25 eV": 4.2, "1.5 eV": 11, "2 eV": 49, "3 eV": 18, "5 eV": 3.4}, "colour_CIELAB": {"L*": 86, "a*": -4, "b*": 4, "C*": 6}, "sunlight_absorbed_by_an_opaque_piece_percent": 41, "daylight_through_a_10_nm_film_percent": 10, "width_of_hyperbolic_range_eV": 0.0, "absorption_of_a_small_sphere_in_water_um2_per_um3": {"400 to 700 nm": 10, "700 to 1350 nm": 5.0}, "mean_interband_ε2_from_800_to_2500_nm": 17}, "ground_state": {"method": "r²SCAN+rVV10", "program": "dft", "energy_above_hull_meV_per_atom": 40, "magnetic_order": "none"}, "notes_on_the_results": {"notes": ["The free electrons' plasma energy is 4.75 eV (4.7 across c and 4.9 along c). The mean ε₁ first rises through zero at 1.17 eV, but with an ε₂ of 6.7 that is too damped to count as a plasmon. The lowest zero that is sharp, or has little loss, is the plasmon at 14.40 eV.", "Up to 8 eV, the mean ε₂ of the transitions between bands has local peaks of 48 at 0.7 eV, 49 at 2.0 eV, 4.9 at 5.6 eV and 5.3 at 6.6 eV. It first reaches 1 at 0.43 eV. A clear window, in which it stays under 1 just above the plasmon, is looked for only where the plasmon lies under 5 eV.", "Between 0.5 and 5 eV, a small sphere of it in water absorbs with its most prominent peak at 4.96 eV, where its cross-section for each volume is 146 μm² per μm³ and ε is −3.4 + 3.5i for the polarisation that absorbs most. The sphere's plasmon needs ε₁ near −3.5 and a small ε₂.", "From 0.59 eV to 0.66 eV, ε₁ is negative for one polarisation and positive for another, and that is the widest of several such stretches. But to count as hyperbolic it has to be larger in size than ε₂ in both, and no such range is 0.05 eV wide. Within that stretch it comes nearest at 0.62 eV, where ε is 2.4 + 45i across c and −14 + 38i along c."]}, "run_times": {"this_property": ["r²SCAN+rVV10 single point with independent-particle optics (4 atoms, 500 k-points, 64 bands, k·p interpolation between the k-points): 39 s on 4 vCPUs (AMD EPYC)."]}}